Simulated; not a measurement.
{"formula": "Tm3Co11B4", "space_group": "P6/mmm", "property": "Bader charges", "method": {"name": "r²SCAN, with Bader's analysis of the density", "program": "our DFT code", "known_error": "In our tests on ten compounds of lanthanides with 4f in the core, our DFT code's charge on the lanthanide was 0.03 to 0.08 e higher than VASP's, and no other element's differed by more."}, "notes": ["A Bader charge is not an oxidation state: in a salt it's usually smaller, and in an alloy it also counts how the atoms share the space.", "Our own script averages the atoms' charges, and gives any maximum of the density on a bond between two like atoms of a non-metal or metalloid to those atoms.", "Electrons between the atoms, as in an electride, count as an atom's unless the density has a maximum there.", "The remaining notes are on the crystal's structure and ground state.", "Tm is calculated as trivalent, with its 4f electrons held in the core, so their moment and levels are left out. Its PAW file is pslibrary's, regenerated with an added f projector that was set by agreement with VASP.", "r²SCAN puts the magnetic metals Cr, Fe and Co too low in energy beside many of their compounds, so one that has been made can seem unstable, most of all where that element is among its competing phases.", "r²SCAN can give a metal moments that are too large, or that the real one lacks, and can choose the wrong order."], "caution": "The crystal's structure or ground state is in some doubt; see the notes after the results.", "structure": {"cell": {"a": 4.982, "c": 9.654}, "sites": [["Tm", "1a", 0, 0, 0], ["Tm", "2e", 0, 0, 0.3444], ["Co", "2c", "1/3", "2/3", 0], ["Co", "3g", 0.5, 0, 0.5], ["Co", "6i", 0.5, 0, 0.1994], ["B", "4h", "1/3", "2/3", 0.3518]], "relaxed_in": "r²SCAN", "starting_structure": "a calculated one from the Materials Project"}, "values": {"mean_charges_e": {"Tm": 1.58, "Co": -0.25, "B": -0.49}, "mean_basin_volumes_Å3": {"Tm": 13.7, "Co": 12.1, "B": 8.2}}, "ground_state": {"method": "r²SCAN", "program": "our DFT code", "energy_above_hull_meV_per_atom": 29, "magnetic_order_without_4f_moments": "ferromagnetic", "kind_of_order_is_decided_in_this_method": false}, "notes_on_the_results": {"notes": ["The remaining notes are on the crystal's structure and ground state.", "The magnetic order is undecided, since the lowest states are too close to rank with confidence."]}, "run_times": {"this_property": ["Our DFT code, r²SCAN single point with Bader charges (18 atoms, 600 k-points, spin-polarised): 57 s on 16 vCPUs (AMD EPYC)."]}}